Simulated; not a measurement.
{"formula": "Y4In3", "space_group": "R-3", "property": "orbital make-up of the electronic states", "method": {"name": "r²SCAN, with Löwdin's projections of the states", "program": "our DFT code", "known_error": "In our tests on 61 crystals, our DFT code and VASP agreed within 0.05 eV on a centre and 1 point on a share nine times in ten, but another choice of orbitals often changes a share by 10 to 60% of itself, and typically moves a centre by 0.1 eV, or by 0.3 for an early metal's d and 0.7 for a metal's p."}, "notes": ["Our DFT code projects the states on free atoms' orbitals, made orthogonal by Löwdin's method, and our own script averages over energy, so counts and shares are approximate.", "A shell's centre is the mean energy of the middle 80% of its filled states, over all its element's atoms, and its marks are the means around their 10% and 90% points. Its count includes its share of the bonds, so a formally empty shell has one too.", "Energies are from the Fermi level, and states are counted down to −17 eV. A shell may have gaps between its marks, so its centre is a mean and needn't be a level. Weight in a distant band can pull a mark far out, and the centre too.", "Densities of states are of both spins, and are converged to about 5%, except beside narrow peaks and in dips. Those at the Fermi level are averaged over about 0.1 eV, so beside a steep edge they take in its tail.", "The rest of the states lies in shells that aren't named, such as most elements' outer s, or in no orbital, as between the atoms. Most metals' empty p shells aren't projected on, so their neighbours' counts and shares take in part of that weight.", "The d shell of Y is wide enough to take in part of the neighbours' states, so its weight in the filled states and at the Fermi level can be too high.", "These states are calculated without spin–orbit coupling, which would split In 5p.", "The remaining notes are on the crystal's structure and ground state.", "r²SCAN can give a metal moments that are too large, or that the real one lacks, and can choose the wrong order."], "structure": {"cell": {"a": 14.186, "c": 6.623}, "sites": [["Y", "3a", 0, 0, 0], ["Y", "3b", 0, 0, 0.5], ["Y", "18f", 0.0529, 0.2516, 0.1802], ["In", "18f", 0.049, 0.225, 0.7007]], "relaxed_in": "r²SCAN", "starting_structure": "a calculated one from the Alexandria database"}, "values": {"filled_shells": {"Y 4d": {"electrons_per_atom": 2.0, "centre_eV": -1.59, "lower_mark_eV": -5.1, "upper_mark_eV": -0.2}, "In 5s": {"electrons_per_atom": 1.2, "centre_eV": -5.68, "lower_mark_eV": -6.9, "upper_mark_eV": -3.5}, "In 5p": {"electrons_per_atom": 2.4, "centre_eV": -1.77, "lower_mark_eV": -4.2, "upper_mark_eV": -0.5}}, "states_at_the_fermi_level_per_eV_per_atom": 0.74, "mean_states_per_eV_per_atom_in_ranges_from_the_fermi_level": {"−1.5 to 0 eV": 0.76, "−0.3 to 0 eV": 0.85, "0 to 0.3 eV": 0.58, "0 to 1.5 eV": 0.85}, "shares_at_the_fermi_level_percent": {"Y 4d": 76, "In 5p": 18, "In 5s": 1, "the rest": 5}, "states_at_the_fermi_level_per_eV_per_atom_of_its_element": {"Y 4d": 0.98, "In 5s": 0.024, "In 5p": 0.32}}, "ground_state": {"method": "r²SCAN", "program": "our DFT code", "energy_above_hull_meV_per_atom": 55, "magnetic_order": "antiferromagnetic"}, "notes_on_the_results": {"notes": ["Within 1.5 eV of the Fermi level the density of states, per eV and atom and averaged over about 0.1 eV, is highest (1.17) at +1.15 eV. Within 1.5 eV of the Fermi level it is lowest (0.45) at +0.25 eV."]}, "run_times": {"this_property": ["Our DFT code, r²SCAN single point with density of states (28 atoms, 4×4×4 k-mesh, 8×8×8 k-mesh for the density of states, spin-polarised): 4.2 min on 16 vCPUs (AMD EPYC)."]}}